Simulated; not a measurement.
{"formula": "Ag2SO3", "space_group": "P2_1/c", "property": "orbital make-up of the electronic states", "method": {"name": "r²SCAN, with Löwdin's projections of the states", "program": "our DFT code", "known_error": "In our tests on 61 crystals, our DFT code and VASP agreed within 0.05 eV on a centre and 1 point on a share nine times in ten, but another choice of orbitals often changes a share by 10 to 60% of itself, and typically moves a centre by 0.1 eV, or by 0.3 for an early metal's d and 0.7 for a metal's p."}, "notes": ["Our DFT code projects the states on free atoms' orbitals, made orthogonal by Löwdin's method, and our own script averages over energy, so counts and shares are approximate.", "A shell's centre is the mean energy of the middle 80% of its filled states, over all its element's atoms, and its marks are the means around their 10% and 90% points. Its count includes its share of the bonds, so a formally empty shell has one too.", "What a shell has below the lowest energy that is counted, as in the 2s bands of N, O and F, is left out, so its count can be short.", "Energies are from the valence-band top, and states are counted down to −12 eV. A shell may have gaps between its marks, so its centre is a mean and needn't be a level. Weight in a distant band can pull a mark far out, and the centre too.", "The shares of the highest filled and the lowest empty state are means over any states that are degenerate with them. Those within 0.3 eV can differ, since a flatter band nearby can outweigh that state.", "The remaining notes are on the crystal's structure and ground state.", "r²SCAN puts Cu's and Ag's filled d levels too high, so such a compound's gap is typically 0.8 to 1.5 eV too narrow, and can close."], "caution": "Some of these results are doubtful; see the notes after them.", "values": {"filled_shells": {"Ag 4d": {"electrons_per_atom": 9.9, "centre_eV": -2.44, "lower_mark_eV": -4.0, "upper_mark_eV": -1.2}, "S 3p": {"electrons_per_atom": 2.1, "centre_eV": -6.74, "lower_mark_eV": -8.5, "upper_mark_eV": -1.7}, "O 2p": {"electrons_per_atom": 4.9, "centre_eV": -4.42, "lower_mark_eV": -8.0, "upper_mark_eV": -1.3}}, "shares_within_0.3_eV_of_the_valence_band_top_percent": {"Ag 4d": 41, "O 2p": 33, "S 3p": 8, "the rest": 18}, "shares_within_0.3_eV_of_the_conduction_band_bottom_percent": {"O 2p": 19, "Ag 4d": 8, "S 3p": 5, "the rest": 69}, "shares_of_the_highest_filled_state_percent": {"Ag 4d": 40, "O 2p": 33, "S 3p": 7, "the rest": 20}, "shares_of_the_lowest_empty_state_percent": {"O 2p": 18, "Ag 4d": 7, "S 3p": 3, "the rest": 72}}, "structure": {"cell": {"a": 4.603, "b": 8.01, "c": 10.276, "beta": 111.88}, "sites": [["Ag", "4e", 0.069, 0.0217, 0.2027], ["Ag", "4e", 0.3652, 0.1129, 0.5641], ["S", "4e", 0.313, 0.7076, 0.6201], ["O", "4e", 0.1644, 0.6238, 0.1281], ["O", "4e", 0.3086, 0.6944, 0.4721], ["O", "4e", 0.3462, 0.2196, 0.784]], "relaxed_in": "r²SCAN", "starting_structure": "a measured one from the Crystallography Open Database"}, "ground_state": {"method": "r²SCAN", "program": "our DFT code", "energy_above_hull_meV_per_atom": 97, "magnetic_order": "none"}, "notes_on_the_results": {"notes": ["The rest of the states lies in shells that aren't named, such as most elements' outer s, or in no orbital, as between the atoms. At the conduction-band bottom it is so large that the named shells are a poor description. Most metals' empty p shells aren't projected on, so their neighbours' counts and shares take in part of that weight."]}, "run_times": {"this_property": ["Our DFT code, r²SCAN single point with density of states (24 atoms, 54 k-points, 504-point k-mesh for the density of states): 45 s on 16 vCPUs (AMD EPYC)."]}}